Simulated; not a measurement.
{"formula": "Na2Cu2PuS4", "space_group": "C2/m", "property": "band gap", "method": {"name": "HSE06, without phonons or spin–orbit coupling", "program": "dft", "known_error": "We have no test on such magnets, and in our tests on four magnetic dioxides of actinides HSE06 missed the measured gap by 0.3 eV on average."}, "notes": ["Whether the gap is direct is judged in the zone of the magnetic cell, which is twice as large as the crystal's primitive cell and folds its bands.", "Spin–orbit coupling, which is left out, splits a partly filled f shell, and may change this gap markedly.", "The remaining notes are on the crystal's structure and ground state.", "A partly filled 5f shell has several states in r²SCAN, and a calculation can end in one that is up to 0.1 eV per atom above the lowest, with another gap and another ranking of the magnetic orders.", "r²SCAN puts the filled 5f levels of plutonium too high and the empty ones too low, so the real gap may be much wider than r²SCAN's.", "r²SCAN can choose the wrong magnetic order, or give one to a crystal that really has none."], "caution": "The crystal's structure or ground state is in some doubt; see the notes after the results.", "structure": {"cell": {"a": 14.076, "b": 3.864, "c": 7.208, "beta": 114.01}, "sites": [["Na", "4i", 0.135, 0, 0.5635], ["Cu", "4i", 0.3173, 0, 0.0142], ["Pu", "2a", 0, 0, 0], ["S", "4i", 0.2095, 0, 0.1956], ["S", "4i", 0.4869, 0, 0.2515]], "relaxed_in": "r²SCAN", "starting_structure": "a calculated one from the Alexandria database"}, "values": {"band_gap_eV": 1.04, "gap_type": "indirect, but nearly direct", "least_direct_gap_eV": 1.06, "band_gap_with_spin_orbit_eV": null}, "ground_state": {"method": "r²SCAN", "program": "dft", "energy_above_hull_meV_per_atom": 0, "band_gap_eV": 0.36, "band_gap_with_spin_orbit_eV": 0.37, "magnetic_order": "antiferromagnetic"}, "notes_on_the_results": {"notes": ["HSE06 with spin–orbit coupling isn't set up here for magnets. The change that the coupling makes in r²SCAN would leave a gap of 1.04 eV, but what it does to this partly filled shell there needn't hold in HSE06.", "The remaining notes are on the crystal's structure and ground state.", "The ground state's moments on plutonium are the spins alone, without the orbital moments that spin–orbit coupling brings. The real moments on plutonium, and their order, may be quite different, or they may vanish."]}, "run_times": {"this_property": ["HSE06 single point with band energies (18 atoms, 3×3×3 k-mesh, bands at 8 k-points, spin-polarised): 21 min on 16 vCPUs (Intel Xeon).", "PBEsol+U single point, 2 runs (18 atoms, 8 k-points, spin-polarised): 19 to 66 s each on 4 vCPUs (Intel Xeon).", "PBEsol+U single point (18 atoms, 8 k-points, spin-polarised): 73 s on 16 vCPUs (Intel Xeon).", "PBEsol+U search for the lowest filling of the orbitals (18 atoms, 8 k-points, spin-polarised, light settings): 4.3 min on 4 vCPUs (Intel Xeon).", "HSE06 single point with band energies, with its SCF unconverged, 2 runs (18 atoms, 3×3×3 k-mesh, bands at 8 k-points, spin-polarised): 3.3 to 9.1 min each on 16 vCPUs (Intel Xeon).", "Together these used 9.5 vCPU-hours."]}}